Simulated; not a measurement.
{"material": "GaSe on GeI₂", "family": "stacked monolayers of unlike semiconductors", "design": {"first": "GeI2", "second": "GaSe"}, "what": "The band offsets of one monolayer on another. The barrier for an electron is the second sheet's conduction edge less the first's, and for a hole the first's valence edge less the second's. Where a sheet's two faces are of different elements, the one named last faces the other sheet. A polar sheet's free structure may be given either way up. No sheet's stability was tested. Structures are Cartesian, in Å.", "method": "Each free sheet is relaxed in r²SCAN+rVV10 within its structure type, after a rough relaxation in PBEsol. Its band edges against the vacuum are HSE06's, with r²SCAN's shift by spin–orbit coupling. A slightly strained common cell, relaxed in r²SCAN+rVV10, adds the dipole that joining makes. It stands for a twisted or incommensurate stack, on which the spacing and binding depend. The sheets' mixing of states and screening of each other are left out, as are excitons, and an alloy is one ordered cell. All is in VASP, without spin polarisation.", "check_against_measurements": {"summary": "No barrier for electrons was scored against a measurement in this family. Five between dichalcogenides of Mo, W or Pt were missed by 0.07 eV on average (Baranowski 2017, Li 2021, Catanzaro 2023, Zhao 2024, Zhang 2025). The one that was found for another sheet, from MoS₂ into BN, is converted from two measurements for holes that disagree (Xing 2020, Huberich 2026), and the calculation is 1.3 eV under their mean. The barrier for holes failed its check, mostly through doubtful measurements that it missed by up to 2.8 eV, as from WSe₂ into SnS₂ (Zribi 2019). It was 0.4 to 0.5 eV too small into BN from three dichalcogenides (Ulstrup 2019, Sushko 2020, Magorrian 2022), and 0.4 too large from MoSe₂ into PbI₂ (Xiao 2020). From WS₂ into GaS it is 0.97 eV, against 0.58 for stoichiometric GaS and 0.92 for a sulphur-poor film (Lu 2021). The least change below is a guess from those misses. No binding energy was checked.", "properties": {"barrier for electrons": {"bar": "unchecked", "least_change_taken_as_resolved": "0.6 eV"}}, "failed": {"barrier for holes": "an error in a change of 1.12 eV, against a bar of 0.35 and 1.07 for predicting no change, mostly through three doubtful measurements among nine"}}, "caution": "Some of these results are doubtful; see the notes after them.", "first": {"name": "GeI2", "formula": "GeI2", "structure_type": "octahedra, like CdI₂", "edges_against_the_facing_vacuum_eV": {"r2SCAN": {"valence": -6.037, "conduction": -3.591}, "HSE06": {"valence": -6.323, "conduction": -3.517}, "HSE06_with_spin_orbit_shift": {"valence": -6.225, "conduction": -3.56}}, "edges_in_this_cell's_zone": ["0.31 Å⁻¹ from Γ", "Γ"], "gap_eV": 2.665, "least_direct_gap_eV": 3.06, "vacuum_rise_from_far_to_facing_side_eV": -0.0, "before_relaxing": {"symbols": ["I", "Ge", "I"], "cell": [[3.7037, 0.0, 0.0], [-1.85185, 3.207498, 0.0], [0.0, 0.0, 16.922763]], "positions": [[-0.0, 2.138332, 7.0], [0.0, 0.0, 8.461381], [1.85185, 1.069166, 9.922763]]}, "relaxed": {"symbols": ["I", "Ge", "I"], "cell": [[4.22701, 0.0, 0.0], [-2.113505, 3.660698, 0.0], [0.0, 0.0, 17.496438]], "positions": [[-0.0, 2.440465, 7.0], [-0.0, 0.0, 8.748219], [2.113505, 1.220233, 10.496438]]}}, "second": {"name": "GaSe", "formula": "GaSe", "structure_type": "like GaSe, with pairs of bonded cations", "edges_against_the_facing_vacuum_eV": {"r2SCAN": {"valence": -6.069, "conduction": -3.491}, "HSE06": {"valence": -6.356, "conduction": -3.353}, "HSE06_with_spin_orbit_shift": {"valence": -6.333, "conduction": -3.35}}, "edges_in_this_cell's_zone": ["0.28 Å⁻¹ from Γ", "Γ"], "gap_eV": 2.983, "least_direct_gap_eV": 3.05, "vacuum_rise_from_far_to_facing_side_eV": 0.0, "before_relaxing": {"symbols": ["Se", "Ga", "Ga", "Se"], "cell": [[3.7268, 0.0, 0.0], [-1.8634, 3.227503, 0.0], [0.0, 0.0, 18.655148]], "positions": [[0.0, 2.151669, 7.0], [0.0, 0.0, 8.107574], [0.0, 0.0, 10.547574], [0.0, 2.151669, 11.655148]]}, "relaxed": {"symbols": ["Se", "Ga", "Ga", "Se"], "cell": [[3.751026, 0.0, 0.0], [-1.875513, 3.248484, 0.0], [0.0, 0.0, 18.760122]], "positions": [[-0.0, 2.165656, 7.0], [-0.0, 0.0, 8.164081], [-0.0, 0.0, 10.596041], [-0.0, 2.165656, 11.760122]]}}, "alignment": "type I, with both carriers lowest in GeI₂", "barriers_from_first_into_second_eV": {"electron": 0.241, "hole": 0.077}, "stack": {"principal_strains": [[0.0124, 0.0124], [-0.012, -0.012]], "spacing_A": 3.684, "rigid_binding_meV_per_A2": 10.91, "rise_of_second_sheet_by_the_dipole_eV": 0.031, "before_relaxing": {"symbols": ["I", "Ge", "I", "I", "Ge", "I", "I", "Ge", "I", "Se", "Ga", "Ga", "Se", "Se", "Ga", "Ga", "Se", "Se", "Ga", "Ga", "Se", "Se", "Ga", "Ga", "Se"], "cell": [[7.412275, 0.0, 0.0], [-3.706137, 6.419218, 0.0], [0.0, 0.0, 25.73056]], "positions": [[2.470758, 4.279479, 7.0], [-0.0, 4.279479, 8.748219], [1.235379, 2.139739, 10.496438], [2.470758, 0.0, 7.0], [0.0, 0.0, 8.748219], [-2.470758, 4.279479, 10.496438], [-1.235379, 2.139739, 7.0], [3.706137, 2.139739, 8.748219], [4.941517, 0.0, 10.496438], [0.31, 2.309739, 18.73056], [-1.543069, 3.379609, 17.566479], [-1.543069, 3.379609, 15.134519], [0.31, 2.309739, 13.970438], [4.016137, 2.309739, 18.73056], [2.163069, 3.379609, 17.566479], [2.163069, 3.379609, 15.134519], [4.016137, 2.309739, 13.970438], [-1.543069, 5.519348, 18.73056], [0.31, 0.17, 17.566479], [0.31, 0.17, 15.134519], [-1.543069, 5.519348, 13.970438], [2.163069, 5.519348, 18.73056], [4.016137, 0.17, 17.566479], [4.016137, 0.17, 15.134519], [2.163069, 5.519348, 13.970438]]}, "relaxed": {"symbols": ["I", "Ge", "I", "I", "Ge", "I", "I", "Ge", "I", "Se", "Ga", "Ga", "Se", "Se", "Ga", "Ga", "Se", "Se", "Ga", "Ga", "Se", "Se", "Ga", "Ga", "Se"], "cell": [[7.412275, 0.0, 0.0], [-3.706137, 6.419218, 0.0], [0.0, 0.0, 25.938165]], "positions": [[2.468261, 4.283239, 7.000154], [-0.000488, 4.280574, 8.725684], [1.248698, 2.13787, 10.446608], [2.467987, -0.00288, 7.000604], [0.000418, 0.000111, 8.724615], [-2.476109, 4.273637, 10.460888], [6.180448, 2.139576, 7.0], [3.703787, 2.138877, 8.732019], [4.932259, 0.008491, 10.455901], [0.309478, 2.310705, 18.936511], [-1.543019, 3.380932, 17.755367], [-1.547518, 3.381076, 15.324444], [0.299474, 2.31092, 14.149678], [4.016306, 2.310133, 18.938165], [2.165294, 3.378776, 17.75546], [2.165539, 3.377415, 15.324739], [4.014366, 2.307274, 14.127001], [-1.54223, 5.520484, 18.93753], [0.312339, 0.169733, 17.755645], [0.311449, 0.167695, 15.325711], [-1.538572, 5.524337, 14.134581], [2.163384, 5.51961, 18.93708], [4.018799, 0.17053, 17.754975], [4.017176, 0.170973, 15.322683], [2.16771, 5.51235, 14.140796]]}}, "notes_on_the_results": {"warnings": ["One barrier is too near zero for this method to settle the type of alignment."]}, "run_times": ["r²SCAN+rVV10 relaxation of a free sheet in VASP, on 8×8 k-points (3 atoms): 462 s on 16 vCPUs (AMD EPYC).", "r²SCAN and HSE06 bands of a free sheet in VASP, on 12×12 k-points, 2 runs (3 to 4 atoms): 121 to 232 s each on 16 vCPUs (AMD EPYC).", "r²SCAN bands of a free sheet with spin–orbit coupling in VASP, on 24×24 k-points, 2 runs (3 to 4 atoms): 278 to 313 s each on 16 vCPUs (AMD EPYC).", "r²SCAN+rVV10 relaxation of a free sheet in VASP, on 9×9 k-points (4 atoms): 320 s on 16 vCPUs (AMD EPYC).", "r²SCAN+rVV10 search for the stack's spacing in VASP, on 3×3 k-points (25 atoms): 1,600 s on 16 vCPUs (AMD EPYC).", "r²SCAN+rVV10 relaxation of the stack in VASP, on 3×3 k-points (25 atoms): 972 s on 16 vCPUs (AMD EPYC).", "r²SCAN+rVV10 energy and dipole of the stack in VASP, on 3×3 k-points (25 atoms): 504 s on 16 vCPUs (Intel Xeon).", "r²SCAN+rVV10 energy and dipole of the stack's lower sheet in VASP, on 3×3 k-points (9 atoms): 213 s on 16 vCPUs (AMD EPYC).", "r²SCAN+rVV10 energy and dipole of the stack's upper sheet in VASP, on 3×3 k-points (16 atoms): 255 s on 16 vCPUs (AMD EPYC)."]}